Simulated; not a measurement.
{"formula": "C4H9N3O2", "space_group": "P2_1/c", "property": "orbital make-up of the electronic states", "method": {"name": "r²SCAN+rVV10, with Löwdin's projections of the states", "program": "our DFT code", "known_error": "In our tests on 61 crystals, our DFT code and VASP agreed within 0.05 eV on a centre and 1 point on a share nine times in ten, but another choice of orbitals often changes a share by 10 to 60% of itself, and typically moves a centre by 0.1 eV, or by 0.3 for an early metal's d and 0.7 for a metal's p."}, "notes": ["Our DFT code projects the states on free atoms' orbitals, made orthogonal by Löwdin's method, and our own script averages over energy, so counts and shares are approximate.", "A shell's centre is the mean energy of the middle 80% of its filled states, over all its element's atoms, and its marks are the means around their 10% and 90% points. Its count includes its share of the bonds, so a formally empty shell has one too.", "What a shell has below the lowest energy that is counted, as in the 2s bands of N, O and F, is left out, so its count can be short.", "Energies are from the valence-band top, and states are counted down to −12 eV. A shell may have gaps between its marks, so its centre is a mean and needn't be a level. Weight in a distant band can pull a mark far out, and the centre too.", "The shares of the highest filled and the lowest empty state are means over any states that are degenerate with them. Those within 0.3 eV can differ, since a flatter band nearby can outweigh that state.", "The rest of the states lies in shells that aren't named, such as most elements' outer s, or in no orbital, as between the atoms.", "The remaining notes are on the crystal's structure and ground state.", "In a crystal of molecules, the gap in r²SCAN+rVV10 was typically 35 to 45% narrower than by G₀W₀ in our tests."], "values": {"filled_shells": {"C 2p": {"electrons_per_atom": 2.4, "centre_eV": -5.57, "lower_mark_eV": -8.7, "upper_mark_eV": -3.2}, "H 1s": {"electrons_per_atom": 0.6, "centre_eV": -6.05, "lower_mark_eV": -9.3, "upper_mark_eV": -3.2}, "O 2p": {"electrons_per_atom": 4.7, "centre_eV": -2.8, "lower_mark_eV": -6.9, "upper_mark_eV": -0.6}, "N 2p": {"electrons_per_atom": 3.8, "centre_eV": -4.93, "lower_mark_eV": -9.3, "upper_mark_eV": -0.5}}, "shares_within_0.3_eV_of_the_valence_band_top_percent": {"N 2p": 53, "O 2p": 26, "C 2p": 11, "H 1s": 7, "the rest": 4}, "shares_within_0.3_eV_of_the_conduction_band_bottom_percent": {"C 2p": 42, "O 2p": 15, "N 2p": 14, "H 1s": 13, "the rest": 16}, "shares_of_the_highest_filled_state_percent": {"N 2p": 55, "O 2p": 25, "C 2p": 11, "H 1s": 7, "the rest": 3}, "shares_of_the_lowest_empty_state_percent": {"C 2p": 31, "H 1s": 26, "O 2p": 14, "N 2p": 5, "the rest": 25}}, "structure": {"cell": {"a": 9.708, "b": 5.587, "c": 11.72, "beta": 106.21}, "sites": [["C", "4e", 0.1216, 0.1638, 0.0716], ["C", "4e", 0.2489, 0.5182, 0.1598], ["C", "4e", 0.2796, 0.0475, 0.3985], ["C", "4e", 0.3326, 0.1962, 0.5123], ["H", "4e", 0.0255, 0.254, 0.5131], ["H", "4e", 0.043, 0.007, 0.6736], ["H", "4e", 0.1475, 0.0023, 0.0301], ["H", "4e", 0.1014, 0.1143, 0.1556], ["H", "4e", 0.1518, 0.7037, 0.2661], ["H", "4e", 0.3352, 0.1162, 0.9867], ["H", "4e", 0.3559, 0.6831, 0.7322], ["H", "4e", 0.4434, 0.1462, 0.5561], ["H", "4e", 0.4537, 0.6271, 0.164], ["O", "4e", 0.1639, 0.5657, 0.88], ["O", "4e", 0.361, 0.0511, 0.3315], ["N", "4e", 0.1428, 0.5603, 0.2097], ["N", "4e", 0.2439, 0.1772, 0.5925], ["N", "4e", 0.3584, 0.6707, 0.1794]], "relaxed_in": "r²SCAN+rVV10", "starting_structure": "a measured one from the Crystallography Open Database"}, "ground_state": {"method": "r²SCAN+rVV10", "program": "our DFT code", "energy_above_hull_meV_per_atom": 106, "magnetic_order": "none"}, "notes_on_the_results": {"notes": ["The remaining notes are on the crystal's structure and ground state.", "Its volume ends 5% smaller than in the measured structure from which it began. The calculation leaves out thermal and zero-point expansion."]}, "run_times": {"this_property": ["Our DFT code, r²SCAN+rVV10 single point with density of states (72 atoms, 45 k-points, 300-point k-mesh for the density of states): 51 s on 16 vCPUs (AMD EPYC)."]}}